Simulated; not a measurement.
{"formula": "FeSO4·H2O", "space_group": "C2/c", "property": "relaxed structure and ground state", "method": {"name": "PBE0", "program": "dft", "in_general": "The crystal is relaxed with density functional theory in a plane-wave PAW code, using PBE0, a hybrid functional with a quarter of exact exchange, with spin. DFT starts from a learned potential's guess (PET-MAD or PET-OMat) where that lies near the starting structure, and from the starting structure too where the guess goes far. A few collinear magnetic orders are tried wherever a moment survives, and the relaxation keeps the starting symmetry unless such an order lowers it. All this is at 0 K, for perfectly ordered crystals, without zero-point energy, spin–orbit coupling, a Hubbard U or long-range dispersion forces. Here r²SCAN relaxes each crystal first and searches its magnetic orders. PBE0 then relaxes it again on a coarser k-mesh, and its energy is corrected to the usual mesh by the change that r²SCAN shows between the two. In HSE06, where we tested it, that leaves an error of about 2 meV per atom in an insulator, and up to 20 in a metal. Where both functionals give a crystal no moments and a gap of over 0.15 eV, and r²SCAN shows that the coarser mesh displaces its structure, that is corrected in the same way."}, "values": {"volume_Å3_per_atom": 10.42, "density_g_per_cm3": 3.01, "formation_energy_eV_per_atom": -1.428, "band_gap_eV": 5.16, "least_direct_gap_eV": 5.16, "magnetic_order": "antiferromagnetic", "net_spin_moment_μB_per_formula_unit": 0.0, "largest_atomic_spin_moment_μB": 3.48}, "structure": {"cell": {"a": 6.928, "b": 7.788, "c": 7.696, "beta": 115.37}, "sites": [["Fe", "4c", 0.25, 0.25, 0], ["H", "8f", 0.0875, 0.037, 0.7087], ["S", "4e", 0, 0.4156, 0.25], ["O", "4e", 0, 0.8896, 0.25], ["O", "8f", 0.0207, 0.3091, 0.1028], ["O", "8f", 0.192, 0.4726, 0.8389]], "relaxed_in": "PBE0", "starting_structure": "a measured one from the Crystallography Open Database", "before_relaxation": {"space_group": "C2/c", "cell": {"a": 7.116, "b": 7.518, "c": 7.599, "beta": 116.31}, "sites": [["Fe", "4c", 0.25, 0.25, 0], ["H", "8f", 0.0475, 0.0166, 0.6871], ["S", "4e", 0, 0.3962, 0.25], ["O", "4e", 0, 0.8989, 0.25], ["O", "8f", 0.0289, 0.2839, 0.1058], ["O", "8f", 0.1868, 0.4918, 0.8499]]}}, "measured": ["Measured at 298 K: a = 7.116 Å, b = 7.518 Å, c = 7.599 Å and β = 116.31° (Kaduk, Acta Crystallographica B, 2002; COD 2103101). The relaxed volume is 3.0% larger. In the measured cell, the relaxed fractional coordinates put every atom but H within 0.20 Å of its measured place, and every H within 0.30 Å. A measured place of H is often rough, above all where it was found with X-rays, which hardly see H and put it too near the atom that it is bonded to."], "notes_on_the_results": {"notes": ["Relaxed FeSO₄·H₂O: space group C2/c, 18 atoms in the primitive cell, 10.42 Å³ per atom, 3.01 g/cm³", "Neighbours: Fe has 6 O (2 at 2.07, 2 at 2.11 and 2 at 2.24 Å) [FeO₆ octahedron, angles 87 to 93°]. H has 1 O at 0.98 Å, and faces 1 O at 1.79 Å (O–H···O 159°). S has 4 O (2 at 1.46 and 2 at 1.49 Å). O1 has 2 H at 0.98 Å (109° apart) and 2 Fe at 2.24 Å (Fe–O–Fe 122°). O2 has 1 S at 1.46 Å and 1 Fe at 2.11 Å (S–O–Fe 139°). O3 has 1 S at 1.49 Å and 1 Fe at 2.07 Å (S–O–Fe 132°). The shortest Fe–Fe distance is 3.92 Å.", "DFT ends in this structure both from the starting structure and from a learned potential's guess. Those two relaxations were in r²SCAN, from whose result PBE0 went on.", "Formation energy: −1.428 eV per atom, from ferromagnetic bcc Fe (space group Im-3m), H₂ molecules, orthorhombic S₈ (space group Fddd) and O₂ molecules.", "Magnetism: antiferromagnetic, with no net moment. Spins are opposed in all of the Fe–Fe pairs at 3.92 Å and in all at 5.21 Å. The spins form alternating (100) layers, 3.1 Å apart. The moments within atomic spheres, whose radii are about 0.4 of each atom's shortest bond and so grow with it, are Fe ±3.48 μB. r²SCAN searched the magnetic orders from nine collinear starts, and its best with opposed spins was then relaxed in PBE0, as were parallel spins. In PBE0 it lies 7.7 meV per Fe below them. In r²SCAN itself, the best order with opposed spins lies 14.1 meV per Fe below parallel spins.", "r²SCAN had relaxed the crystal to 10.13 Å³ per atom.", "Band gap (PBE0): 5.16 eV, direct. That is in the zone of the magnetic cell, which is twice as large as the crystal's primitive cell and folds its bands. On this structure r²SCAN's gap is 1.36 eV, and direct."]}, "run_times": {"this_calculation": ["r²SCAN single point, 10 runs: from 8 s (18 atoms, 36 k-points, light settings) to 23 s (36 atoms, 18 k-points, spin-polarised, light settings) on 4 vCPUs, summing to 2.2 min.", "r²SCAN single point, 11 runs (spin-polarised): from 6 s (36 atoms, 24 k-points, light settings) to 36 s (36 atoms, 120 k-points) on 16 vCPUs, summing to 2.6 min.", "r²SCAN relaxation, 2 runs (18 atoms, spin-polarised, 8 steps): 10 s (32 k-points) and 13 s (48 k-points) on 16 vCPUs (Intel Xeon).", "PBE0 single point, 2 runs (spin-polarised): 96 s (18 atoms, 48 k-points) and 1.7 min (36 atoms, 24 k-points) on 16 vCPUs.", "PBEsol+U single point, 4 runs (spin-polarised): from 8 s to 18 s (both of those: 36 atoms, 8 k-points) on 4 vCPUs (AMD EPYC), summing to 47 s.", "PBEsol+U search for the lowest filling of the orbitals, 2 runs (spin-polarised, light settings): 30 s (18 atoms, 18 k-points) and 42 s (36 atoms, 8 k-points) on 4 vCPUs (AMD EPYC).", "PBE0 single point, 2 runs (spin-polarised): 1.9 min (18 atoms, 48 k-points) and 5.5 min (36 atoms, 24 k-points) on 16 vCPUs (AMD EPYC).", "PBE0 relaxation, 2 runs (spin-polarised): 4.4 min (36 atoms, 24 k-points, 7 steps) and 8.1 min (18 atoms, 48 k-points, 9 steps) on 16 vCPUs.", "r²SCAN single point with band energies, 2 runs (36 atoms, 120 k-points, spin-polarised): 23 s (bands at 32 k-points) and 27 s (bands at 76 k-points) on 16 vCPUs (AMD EPYC).", "PBE0 single point with band energies (36 atoms, 3×3×3 k-mesh, bands at 2 k-points, spin-polarised): 78 s on 16 vCPUs (AMD EPYC).", "Together these used 7.8 vCPU-hours."]}}